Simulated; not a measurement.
{"formula": "Sr2DyNbO6", "space_group": "P2_1/c", "property": "point defect", "of": {"defect": "F on O's site", "site": ["O", "4e", 0.1837, 0.0243, 0.2654]}, "method": {"name": "r²SCAN supercell at one k-point, searched from several starting structures in PBEsol, relaxed in VASP, given its energies by single points in our DFT code, corrected for its size, and set against HSE06's band edges", "program": "VASP 6.6.1 for the supercells' structures, with our DFT code for their energies, our DFT code for the band edges and the permittivity, and pydefect 0.10.1 for the correction", "known_error": "Twenty donors' levels were 0.15 eV from measured ones on average, but the seven deeper than 0.1 eV were 0.4 off and the worst 1.4; formation energies were 0.5 eV off for Schottky and Frenkel pairs, nearly all in halides, and a like calculation of neutral oxygen vacancies was 0.8 eV off. All those tests but the oxygen vacancies' had VASP's energies for the supercells, and not our DFT code's. The cells weren't relaxed again in our DFT code, which would usually change the energies only slightly. A capture's relaxation and emission peak are more sensitive to that."}, "notes": ["Charges from +1 to −1 were calculated, in a supercell of 80 atoms whose images lie 11.6 Å apart. There, at one mean-value k-point, away from Γ, VASP relaxed twelve defect structures with PBEsol, and then, with r²SCAN, the best at each charge that the defect held. A relaxation stops, often at its first step in the second functional, once it is predicted to gain under 4 meV more in the first or 8 meV in the second, and that gain is counted. One that runs out of steps may have up to 50 meV left. The size correction (after Kumagai and Oba) uses a static permittivity of 29 to 35 by axis. Of three sites it is on the one that is lowest at a charge of +1, by 0.03 and 0.08 eV in PBEsol. Its other charges were started only there, and on another site its levels may differ.", "Aligned by the mean electrostatic potential, HSE06's valence-band top lies 0.75 eV below r²SCAN's, and its conduction-band bottom 0.32 eV above r²SCAN's, whose gap is 3.80 eV with the supercell's settings. The 4f electrons of Dy are held in the core, so any band edge, level or trapping that they would bring is left out. Unless it is said below, a deep level stays put while those edges move, so its depth changes by that edge's shift.", "Only the nearest neighbours are listed, so longer bonds may be left out. In such a compound of Nb, HSE06's gap may be too wide as well as too narrow, and the levels' depths err with it. The edges' error also passes into the formation energies of charged states, and of those with a shallow or localised carrier.", "The remaining notes are on the crystal's structure and ground state.", "Dy is calculated as trivalent, with its 4f electrons held in the core, so their moment and levels are left out. Its PAW file is pslibrary's, regenerated with an added f projector that was set by agreement with VASP.", "The gap in r²SCAN is usually too narrow, but the 4f levels that are left out, above all Pr's and Tb's, can really lie inside a wide gap, and make the real one narrower still."], "caution": "Some of these results are doubtful; see the notes after them.", "structure": {"cell": {"a": 5.806, "b": 5.887, "c": 10.067, "beta": 125.01}, "sites": [["Sr", "4e", 0.2583, 0.0375, 0.7496], ["Dy", "2a", 0, 0, 0], ["Nb", "2d", 0.5, 0, 0.5], ["O", "4e", 0.1837, 0.0243, 0.2654], ["O", "4e", 0.2676, 0.6968, 0.0416], ["O", "4e", 0.351, 0.2253, 0.0453]], "relaxed_in": "r²SCAN", "starting_structure": "a calculated one from the Open Quantum Materials Database"}, "values": {"host_band_gap_eV": 4.87, "stable_charges": [1, 0], "further_charges_may_be_stable": true, "transition_levels": [{"charges": "+1/0", "above_valence_band_eV": 4.37, "below_conduction_band_eV": 0.5, "kind": "electron localised at the defect"}], "formation_energy_with_fermi_level_at_valence_band_top_eV": {"+1": -3.4, "0": 0.97}, "formation_energy_with_fermi_level_in_mid_gap_eV": -0.96, "growth_for_these_energies": {"favours_the_defect": "most", "chemical_potentials_from_elements_at_0_K_eV": {"F": -5.55, "O": -4.65}, "in_equilibrium_with": ["elemental Nb", "solid Dy₂O₃ from the Materials Project", "solid SrF₂ from the Materials Project", "solid SrNb₂O₄ from the Materials Project"]}, "unpaired_electrons": {"+1": 0, "0": 1}, "capture_of_a_carrier": {"charge_before": 0, "captures": "hole", "zero_phonon_line_eV": 4.37, "relaxation_energy_eV": 1.03, "mean_phonon_energy_meV": 77, "huang_rhys_factor": 13.4, "classical_barrier_to_nonradiative_capture_eV": 2.7, "emission_peak_if_radiative_eV": 3.34, "emission_width_at_300_K_eV": 0.7}}, "ground_state": {"method": "r²SCAN", "program": "our DFT code", "energy_above_hull_meV_per_atom": 0, "magnetic_order_without_4f_moments": "none"}, "notes_on_the_results": {"notes": ["The formation energies and levels are from single points in our DFT code with r²SCAN, at the same k-point, on the structures that VASP relaxed: the perfect cell's and the defect's at a charge of +1, and also as the trapped electron distorts it. The elements' energies are our DFT code's too, as the chemical potentials are. The structures, the spins, the orbitals that decide which states count and the relaxation that follows a capture are VASP's. So are r²SCAN's own gap and band edges above, and the energy by which the perfect crystal traps a carrier, which therefore compares only roughly with the energies here. Our DFT code holds the 4f electrons of Dy in the core too, with an f projector that was set by agreement with VASP.", "At the level (+1/0) the electron is localised on a single Nb (one with 1 F and 5 O neighbours). Its energy is taken from the orbital that it fills, in the distorted cell with that orbital empty, since r²SCAN would spread it out, and moves with the conduction-band bottom from r²SCAN to HSE06. It isn't known whether the defect can turn negative, since no starting structure put a second electron into the first one's distortion.", "At a charge of +1, it has 1 Dy at 2.28 Å, 1 Nb at 2.30 Å and 2 Sr at 2.49 to 2.66 Å, where O had 1 Nb at 2.00 Å, 1 Dy at 2.24 Å and 2 Sr at 2.51 to 2.64 Å. At a charge of 0 the defect has the localised electron. 76% of its orbital is on one Nb. The Nb's 5 bonds to O, of 1.88 to 2.00 Å, lengthen by between 0.01 and 0.10 Å, and its bond to F, of 2.30 Å, shortens by 0.03 Å.", "At a charge of 0 the defect can capture a hole from the valence-band top, which frees 4.37 eV. The atoms then move, by 2.5 amu^½ Å in mass-weighted distance, and give 1.03 eV to phonons, so the emission peaks at 3.34 eV. Of that relaxation, 0.36 eV is the correction for the cell's size, mostly for the ions' polarisation beyond it. The motion and its forces are only those within the cell. By the forces that set off that motion, the phonons' mean energy is 77 meV, and so the Huang–Rhys factor is 13. That makes the band 0.66 eV wide at half its height in the cold, and 0.70 eV at 300 K. The two states' parabolas cross 2.7 eV up, which is the classical barrier to capture without light. Any error in HSE06's gap passes into these energies. Stiff modes rule the phonons' mean energy, so the Huang–Rhys factor is a lower bound. The hole is taken from its band's edge, though by this method it first traps itself in this crystal, by 0.72 eV, which would lower the zero-phonon line by as much. In our tests in GaN, this method's emission peaks were 0.15 to 0.9 eV too low.", "At a charge of −1 the extra electrons spread widely from each of the search's usual starting structures that settled in PBEsol, whose conduction band lies too low. So four distorted starting structures were relaxed again at a k-point where that band lies 0.14 eV higher. None gave a settled structure with those electrons localised in the gap. A DX centre isn't ruled out.", "By this method an electron also traps itself in the perfect crystal, by 0.33 eV, so no more than the rest of its depth binds it to the defect.", "F₂ and O₂ are taken as no richer than at 1000 K and 1 bar, and all else is at 0 K. With the Fermi level less than 3.40 eV above the valence-band top its energy is below zero, so it would form until it had pushed the Fermi level back. The supercell's shape and volume were held, and the strain around this F reaches its images, so the formation energies may be too high or too low."]}, "run_times": {"this_property": ["Our DFT code, r²SCAN single point (20 atoms, 36 k-points): 15 s on 4 vCPUs (AMD EPYC).", "Our DFT code, HSE06 single point with band energies (20 atoms, 24 k-points, bands at 5 k-points): 1.9 min on 16 vCPUs (AMD EPYC).", "Our DFT code, r²SCAN single point with band energies (20 atoms, 64 k-points, bands at 4 k-points): 21 s on 4 vCPUs (AMD EPYC).", "Our DFT code, r²SCAN DFPT Γ-point phonons, permittivity and Born charges with their ground state (20 atoms, 36 k-points, 144-point k-mesh for the field's response in a reduced basis): 8.5 min on 16 vCPUs (AMD EPYC).", "pydefect, finite-size charge corrections, 15 runs: 2 to 3 s each on 4 vCPUs, summing to 38 s.", "Our DFT code, r²SCAN single point, 3 runs (80 atoms, 1 k-point): from 20 s to 21 s (charged cell) on 16 vCPUs (Intel Xeon), summing to 61 s.", "Our DFT code, r²SCAN single point with band energies (20 atoms, 64 k-points, bands at 14 k-points): 9 s on 16 vCPUs (Intel Xeon).", "Its runs, timed or not, include those on the perfect crystal, and any on an element, but not those behind its hull of competing phases."]}}